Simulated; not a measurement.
{"formula": "AgTeF5", "space_group": "C2/c", "property": "electric field gradients and quadrupole couplings", "method": {"name": "r²SCAN", "program": "dft", "known_error": "In our tests on 74 crystals, 83 quadrupole couplings of various elements lay typically 10% from the measured ones, and within 25% four times in five, though small ones can be far off."}, "notes": ["The gradients are for atoms at rest. Vzz is the tensor's principal value of largest size. A site's number counts its element's sites in the structure's order.", "Spin–orbit coupling is left out, which can move the gradients at and beside Te. In our tests it moved some heavy elements' by next to nothing, and Bi's in Bi₂Se₃ by over half.", "The remaining notes are on the crystal's structure and ground state.", "r²SCAN puts Cu's and Ag's filled d levels too high, so such a compound's gap is typically 1 to 2 eV too narrow, and can close."], "caution": "Some of these results are doubtful; see the notes after them.", "values": {"sites": {"Ag": {"Vzz_1e21_V_per_m2": 6.3, "asymmetry": 0.91, "Vzz_axis": "along b"}, "Te": {"Vzz_1e21_V_per_m2": 17.4, "asymmetry": 0.05}, "F1": {"Vzz_1e21_V_per_m2": 15.8, "asymmetry": 0.15}, "F2": {"Vzz_1e21_V_per_m2": 8.9, "asymmetry": 0.6}, "F3": {"Vzz_1e21_V_per_m2": 11.9, "asymmetry": 0.1}}}, "structure": {"cell": {"a": 9.435, "b": 6.763, "c": 8.629, "beta": 114.83}, "sites": [["Ag", "4e", 0, 0.4801, 0.25], ["Te", "4a", 0, 0, 0], ["F", "4e", 0, 0.0446, 0.25], ["F", "8f", 0.0453, 0.2949, 0.9967], ["F", "8f", 0.2316, 0.0624, 0.6171]], "relaxed_in": "r²SCAN", "starting_structure": "a calculated one from the Alexandria database"}, "ground_state": {"method": "r²SCAN", "program": "dft", "energy_above_hull_meV_per_atom": 174, "magnetic_order": "none"}, "notes_on_the_results": {"notes": ["By Löwdin's projections, Ag's d orbitals hold 9.95 electrons, and dxy + dx²−y² − (dxz + dyz)/2 − dz² is −0.01, with z along the axis of Vzz. These counts move charge from anions to cations, so they compare only between sites with like neighbours, and to about 0.03 electron. A positive imbalance makes Vzz more positive, but uneven p orbitals, which aren't counted, often outweigh it.", "Where the asymmetry is near 1, Vzz's sign and axis say little.", "The remaining notes are on the crystal's structure and ground state.", "The crystal's relaxation moved far from the starting structure.", "The crystal lies 174 meV per atom above another structure of this formula, one built by analogy with a form of TlTeF₅, in space group Pnma."]}, "run_times": {"this_property": ["r²SCAN single point with electric field gradients (14 atoms, 180 k-points): 10 s on 16 vCPUs (AMD EPYC).", "r²SCAN single point (14 atoms, 180 k-points): 12 s on 16 vCPUs (AMD EPYC).", "Together these used 5.9 vCPU-minutes."]}}